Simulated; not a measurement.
{"material": "amorphous Sn₄₆In₂₇Zr₂₇ oxide", "nominal_atomic_percent": {"In": 9.42, "O": 65.1, "Sn": 16.06, "Zr": 9.42}, "how_its_cells_were_made": "The learned potential PET-MAD-S 1.6 cooled 6 melts of about 100 atoms (starting temperature 3700 to 4300 K) at 81 to 95 K/ps, with its pressure corrected to DFT's, to 45% of their starting temperature, and then to 300 K in a few ps. VASP, in r²SCAN+rVV10 without spin, then relaxed each glass's atoms and volume at 0 K. Springs kept the hot anions from pairing. So fast a quench leaves more disorder than a real glass has, and the composition may really crystallise or unmix.", "cell": "Number 4 of 6. One cell's values scatter about the glass's.", "atoms_in_the_cell": {"In": 10, "O": 65, "Sn": 16, "Zr": 9}, "structure": {"method": "A learned potential's quench, last relaxed in r²SCAN+rVV10 by our DFT code.", "cubic_cell_side_angstrom": 10.887, "positions_angstrom": {"In": [[6.04, 8.06, 0.85], [8.5, 7.97, 9.27], [0.06, 8.53, 3.45], [1.61, 9.02, 7.11], [5.94, 3.8, 2.89], [9.49, 5.63, 0.35], [7.83, 1.72, 1.84], [9.08, 10.37, 6.84], [0.74, 10.88, 9.5], [0.08, 4.78, 3.56]], "O": [[1.71, 4.65, 2.06], [0.4, 2.74, 3.46], [9.57, 8.33, 1.9], [3.16, 6.13, 8.6], [7.39, 5.76, 4.73], [0.84, 6.65, 4.26], [4.18, 8.74, 7.58], [9.95, 4.86, 5.45], [6.88, 8.32, 2.78], [0.73, 10.03, 0.65], [4.77, 1.25, 7.48], [5.32, 4.11, 9.3], [6.33, 3.02, 0.9], [7.27, 4.38, 7.03], [3.23, 2.95, 10.51], [4.21, 7.79, 1.81], [8.89, 7.03, 7.28], [8.16, 4.34, 10.11], [8.02, 3.16, 3.37], [9.51, 0.49, 2.32], [2.58, 3.73, 5.15], [5.06, 6.31, 10.71], [7.5, 9.82, 8.08], [5.08, 6.3, 6.56], [1.03, 6.9, 7.33], [10.6, 9.04, 6.31], [5.78, 3.58, 4.98], [2.36, 0.12, 7.66], [4.0, 4.75, 3.15], [7.47, 9.5, 0.09], [2.01, 7.11, 0.47], [10.19, 3.67, 0.58], [5.4, 0.62, 10.1], [9.74, 9.7, 9.67], [6.69, 5.57, 2.02], [1.85, 2.96, 7.75], [6.56, 8.39, 5.56], [3.57, 10.54, 1.81], [0.76, 10.5, 3.81], [9.96, 3.84, 8.19], [0.39, 1.94, 10.05], [9.53, 5.65, 2.4], [4.83, 9.83, 4.34], [6.53, 0.33, 2.54], [8.61, 1.04, 10.85], [7.72, 6.82, 0.06], [4.44, 2.29, 2.49], [4.52, 8.88, 10.17], [6.64, 7.17, 8.46], [2.67, 9.18, 5.37], [8.48, 10.71, 4.86], [7.5, 1.92, 8.6], [2.11, 1.87, 1.58], [10.27, 6.87, 9.85], [4.17, 3.67, 7.09], [3.08, 1.23, 4.45], [9.26, 7.71, 4.5], [2.04, 8.55, 2.68], [2.87, 0.11, 10.28], [9.25, 2.25, 5.69], [1.46, 4.75, 9.86], [10.13, 0.9, 8.04], [1.8, 8.79, 9.24], [0.89, 1.43, 5.78], [3.64, 6.73, 4.53]], "Sn": [[2.85, 10.27, 3.67], [6.46, 4.92, 0.01], [9.56, 9.97, 0.8], [4.74, 7.25, 8.94], [10.81, 2.57, 7.03], [7.29, 0.14, 9.64], [7.09, 6.61, 6.57], [10.42, 6.85, 5.99], [6.83, 9.92, 3.99], [1.3, 6.76, 9.43], [6.0, 2.98, 7.81], [3.17, 4.11, 8.89], [4.24, 4.9, 5.31], [8.09, 6.8, 3.08], [8.09, 3.86, 5.25], [1.27, 3.28, 0.41]], "Zr": [[2.93, 1.84, 6.39], [2.89, 6.56, 2.5], [2.69, 2.97, 3.21], [9.34, 2.74, 9.7], [4.08, 10.54, 8.75], [10.35, 1.12, 4.1], [2.59, 9.11, 0.58], [4.48, 8.23, 5.59], [4.09, 1.38, 0.77]]}}, "density": {"method": "The volume that VASP's r²SCAN+rVV10 gave after the learned potential's quench.", "known_error": "It was 4% from the measured density (root mean square) in 45 oxide glasses and dense films.", "g_per_cm3": 6.32}, "thermal_conductivity": {"method": "Calculated by the harmonic theory of Allen and Feldman, in r²SCAN+rVV10 without spin, by our plane-wave PAW DFT code. That relaxed the cell's atoms again at its volume, to 0.003 eV/Å, and found its force constants by perturbation theory, at 500 eV and Γ. They were interpolated to 4×4×4 wavevectors, with the long-ranged forces of the Born charges. A mode's diffusivity sums its couplings to the others by the heat flux, and we gave that sum's delta function a Gaussian's standard deviation of 1.1 meV, which is four spacings of the lower half of the modes. The modes have Bose–Einstein statistics, and the structure is frozen at every temperature. Anharmonicity, the long free paths of sound waves, any electrons' heat and a film's interfaces are left out.", "known_error": "It usually reads low, and it failed its check on films. For about 55 bulk oxide glasses at room temperature, it gave a median 0.8 of the measured value, and 0.65 to 1.1 for eight in ten. About a quarter of those were measured as diffusivities, which we multiplied by our own heat capacities. For 19 oxide and nitride films the median was 0.8 too, but that range was 0.5 to 1.6, and it predicted the changes between one laboratory's films no better than assuming none. In–Zn and In–Ga–Zn oxides read 0.45 to 0.75, and no oxide of Hf or Zr could be checked. Other temperatures are nearly unchecked, and the cold values can be much lower still, as Si₃N₄'s was at 100 K.", "at_300_k_w_per_m_k": 0.843, "along_x_y_and_z_at_300_k_w_per_m_k": [0.844, 0.815, 0.871], "by_temperature_w_per_m_k": {"100 K": 0.443, "150 K": 0.6, "200 K": 0.711, "250 K": 0.788, "300 K": 0.843, "400 K": 0.911, "500 K": 0.948, "600 K": 0.97}}, "dielectric_response": {"method": "Perturbation theory in r²SCAN+rVV10 by our DFT code, on a shifted 2×2×2 mesh, with the ions' part from the harmonic modes at Γ. One soft mode can dominate that part in a cell.", "known_error": "These weren't themselves checked against measurements. In 356 oxide cells both constants were a median 2% above those of a method in VASP, whose static constant erred by about 25% against measured oxides. That one was 1.6 to 1.8 times too high for five of nine films with much La or Zr, and only 0.4 to 0.6 of the four highest measured constants, those of Nb₂O₅, SrTa₂O₆, LaLuO₃ and a bismuth borate.", "electronic_dielectric_constant": 4.4, "static_dielectric_constant": 16.1, "mean_born_charges_e": {"In": 3.34, "O": -2.22, "Sn": 4.14, "Zr": 4.94}}, "run_times": ["r²SCAN+rVV10 relaxation, perturbation theory with a field and Allen–Feldman sums in our DFT code (100 atoms): 542 s on 16 vCPUs (AMD EPYC)."]}